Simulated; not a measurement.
{"formula": "Sr2InWO6", "space_group": "P2_1/c", "property": "surface energy and band edges", "of": {"face": "(1 0 -1)", "termination": "O, with O at 0.34 Å and O at 1.11 Å beneath it as cut"}, "method": {"name": "r²SCAN+U (U = 3 eV on W) on a slab", "program": "dft"}, "notes": ["The cut isn't flat, but goes round some atoms.", "In the slab, the orbitals that have a U started from the crystal's own filling. The free atoms were slightly shaken. The outer ions' other fillings weren't searched, and one may lie lower.", "The slab is bare and stoichiometric. A learned potential (PET-OMat) chose its cut and starting positions, from which r²SCAN+U relaxed it.", "The values leave out spin–orbit coupling.", "The remaining notes are on the crystal's structure and ground state.", "The gap in r²SCAN+U may be too narrow, but a U on Mo or W can also open a gap in a crystal that is really a metal.", "The magnetic orders were compared without spin–orbit coupling, which is strong on W, and can change which is lowest.", "r²SCAN+U can choose the wrong magnetic order, or give one to a crystal that really has none.", "A U can give moments to a compound with one d electron that really has none, as it does the metal SrVO₃, and VO₂, whose ions really pair."], "caution": "Some of these results are doubtful; see the notes after them.", "structure": {"cell": {"a": 5.706, "b": 5.747, "c": 9.895, "beta": 124.67}, "sites": [["Sr", "4e", 0.2558, 0.0315, 0.7513], ["In", "2a", 0, 0, 0], ["W", "2d", 0.5, 0, 0.5], ["O", "4e", 0.1877, 0.0202, 0.2584], ["O", "4e", 0.2662, 0.6993, 0.0323], ["O", "4e", 0.3346, 0.2215, 0.0412]], "relaxed_in": "r²SCAN+U (U = 3 eV on W)", "starting_structure": "a calculated one from the Alexandria database", "slab": {"atoms": 40, "thickness_A": 11.4, "surface_cell": {"a": 5.75, "b": 8.14, "gamma": 90.0}}}, "values": {"surface_energy_J_per_m2": null, "ionisation_energy_eV": null, "electron_affinity_eV": null}, "ground_state": {"method": "r²SCAN+U", "program": "dft", "energy_above_hull_meV_per_atom": 34, "magnetic_order": "ferromagnetic"}, "notes_on_the_results": {"notes": ["The slab, or the cell that it's set against, may not have kept the crystal's state of spins and orbitals. So its figures are unreliable, and none is given as a value.", "The cut breaks 17.1 Sr–O (2.49 to 2.86 Å) and 8.6 In–O (2.13 to 2.20 Å) bonds per nm², besides 4.3 Sr–O (3.24 Å) contacts, for the two new faces together."], "on_the_method": {"known_error": "None applies, since it gives no value."}}, "run_times": {"this_property": ["The learned potential PET-OMat, first guess at the structure, which DFT may not use (20 atoms): 15 s on 4 vCPUs (AMD EPYC).", "The learned potential PET-OMat, screening and relaxations of candidate slabs, 3 runs (at most 96 atoms): from 1.9 min (1 face) to 5.2 min (14 faces) on 16 vCPUs, summing to 9.9 min.", "r²SCAN+U single point, 9 runs: from 11 s (20 atoms, 60 k-points, spin-polarised) to 4.7 min (100 atoms, 12 k-points, spin-polarised, cell with vacuum) on 16 vCPUs, summing to 13 min.", "r²SCAN+U single point, 2 runs (20 atoms, 60 k-points): 20 to 29 s each on 4 vCPUs (Intel Xeon).", "r²SCAN+U relaxation in a fixed cell, 9 runs (spin-polarised): from 29 s (20 atoms, 60 k-points, 6 steps) to 3.6 min (60 atoms, 6 k-points, cell with vacuum, 7 steps) on 16 vCPUs, summing to 13 min.", "r²SCAN+U single point with band energies (100 atoms, 12 k-points, bands at 22 k-points, spin-polarised, cell with vacuum): 6.0 min on 16 vCPUs (AMD EPYC).", "r²SCAN+U single point with band energies (20 atoms, 36 k-points, bands at 1 k-point, spin-polarised): 37 s on 4 vCPUs (Intel Xeon).", "HSE06 single point with band energies, 2 runs (20 atoms, 36 k-points, bands at 2 k-points, spin-polarised): 64 to 94 s each on 16 vCPUs.", "PBEsol+U single point, 2 runs (20 atoms, 12 k-points, spin-polarised): 11 s each on 4 vCPUs (AMD EPYC).", "PBEsol+U search for the lowest filling of the orbitals (20 atoms, 12 k-points, spin-polarised, light settings): 2.2 min on 4 vCPUs (AMD EPYC).", "HSE06 single point, unfinished (60 atoms, 6 k-points, spin-polarised, cell with vacuum): 20 h on 16 vCPUs (Intel Xeon).", "Together these used 332 vCPU-hours.", "These runs were for 3 cuts of its faces together."]}}